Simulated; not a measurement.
{"formula": "Zr2VTe4", "space_group": "C2/m", "property": "Bader charges", "method": {"name": "r²SCAN+rVV10, with Bader's analysis of the density", "program": "our DFT code", "known_error": "In our tests on over 100 crystals, our DFT code's and VASP's mean charges of an element differed by 0.01 e in the median, and by about 0.3 e at most, in perchlorates, where our DFT code's match a calculation with all the electrons."}, "notes": ["A Bader charge is not an oxidation state: in a salt it's usually smaller, and in an alloy it also counts how the atoms share the space.", "Our own script averages the atoms' charges, and gives any maximum of the density on a bond between two like atoms of a non-metal or metalloid to those atoms.", "Electrons between the atoms, as in an electride, count as an atom's unless the density has a maximum there.", "The values leave out spin–orbit coupling.", "The remaining notes are on the crystal's structure and ground state.", "r²SCAN+rVV10 can give a metal moments that are too large, or that the real one lacks, and can choose the wrong order."], "caution": "The crystal's structure or ground state is in some doubt; see the notes after the results.", "values": {"mean_charges_e": {"Zr": 1.57, "V": 1.06, "Te": -1.05}, "mean_basin_volumes_Å3": {"Zr": 15.8, "V": 12.7, "Te": 34.7}}, "structure": {"cell": {"a": 14.985, "b": 3.921, "c": 6.991, "beta": 117.07}, "sites": [["Zr", "4i", 0.2513, 0, 0.2832], ["V", "2a", 0, 0, 0], ["Te", "4i", 0.1064, 0, 0.4444], ["Te", "4i", 0.3759, 0, 0.0442]], "relaxed_in": "r²SCAN+rVV10", "starting_structure": "a calculated one from the Alexandria database"}, "ground_state": {"method": "r²SCAN+rVV10", "program": "our DFT code", "energy_above_hull_meV_per_atom": 0, "magnetic_order": "antiferromagnetic"}, "notes_on_the_results": {"notes": ["The remaining notes are on the crystal's structure and ground state.", "In its magnetic order, a distortion shifts atoms by up to 0.02 Å, which is averaged out in the structure that is given."]}, "run_times": {"this_property": ["Our DFT code, r²SCAN+rVV10 single point with Bader charges (14 atoms, 280 k-points, spin-polarised): 98 s on 16 vCPUs (AMD EPYC)."]}}